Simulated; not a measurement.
{"subject": "A step of wet etching: the Si–Si bond of SiH(OH)₂–SiH₃, attacked in water by H₂O₂ with F⁻, as an oxidant, with 3 further water molecules", "context": "The cluster is a free molecule that stands for one site of silicon, with no lattice to hold it. The etchant is met in buffered HF with H₂O₂. Clusters and etchants are crossed systematically, so this needn't be a workable etch, and one step's rate isn't a film's etch rate.", "cluster_smiles": "O[SiH:1](O)[SiH3:2]", "etchant_smiles": "[OH:3][OH:4].[F-]", "numbered_atoms": "1 is the centre, 2 leaves it, and 3 or an atom like it attacks, and parts from 4. Protons on N, O, S and halogens are free to move, so the names are of the starting forms.", "total_charge": -1, "method": {"search": "A learned potential (OrbMol-v2), with a correction for the solvent that we fitted to DFT, searched at random for the complexes, intermediates and saddles, with protons passing directly or by way of the other molecules. It kept only paths on which the named etchant breaks the named bond, though a water may bind the centre too, and which leave the cluster's other bonds whole. So an attack by another of the molecules, on another bond or on a capping group may be faster. Most of that search ran on a quicker network that we taught to copy the potential, which then refined the lowest. All structures are closed shells, so no path by way of radicals, or of the solid's own electrons and holes, was searched.", "structures_and_vibrations": "B3LYP-D4 in PySCF, in a C-PCM continuum of water with SMD's radii (but at least 2 Å for metals), then converged the lowest candidates, followed each saddle downhill to both its ends by relaxations in short steps, and gave the vibrations, by differences of its forces. Its basis is def2-SVP on H to F, and def2-TZVP on heavier atoms without the main groups' f functions, with diffuse functions on N, chalcogens and halogens. Every structure, vibration and energy here is from DFT or beyond. ", "energies": "Final energies are single points by PySCF, in the def2-TZVPD basis with density fitting, in SMD's continuum of water at 25 °C, with SMD18's radii for Br and I and at least 2 Å for each metal. Elements past Kr have def2's scalar-relativistic core potentials, and there is no other relativity, no spin–orbit coupling and no counterpoise correction. The second continuum is C-PCM, with 1.2 times the van der Waals radii (1.32 Å for H, and at least 2.4 Å for metals) and no surface tensions. The values in a vacuum are on the same structures. There most ions with two or more negative charges don't bind their last electrons, which only the basis holds in. CCSD(T) is a composite estimate of its basis limit in a vacuum, with ωB97M-V's solvation energy added: Hartree–Fock in quadruple zeta, MP2's correlation extrapolated from triple and quadruple zeta (both by PySCF), and Psi4's DLPNO-CCSD(T) less its local MP2 in triple zeta, with its normal cut-offs, but for a tight one on pairs and looser ones on triples. The bases are jun-cc-pV(n+d)Z for H, B to F and Al to Cl, cc-pwCVnZ for the d block, and aug-cc-pwCVnZ less its highest diffuse shell for the heavier p block, with core potentials from Cu on. The d block's outer cores and the heavier p block's d shells are correlated, and other cores are frozen. On 14 small reactions of ours, the local approximation was 0.014 eV (0.6% of their mean size) from canonical CCSD(T) on average, and at most 0.04 eV (3%), and bound every complex a little too weakly.", "charges_and_bond_orders": "Charges, Wiberg's bond orders (both in intrinsic atomic orbitals) and frontier levels are ωB97M-V's in SMD. Atoms are numbered by their lines in that point's own structure, and angles are in degrees.", "free_energies": "A free energy adds to each method's energy the zero-point and thermal terms of a rigid rotor and harmonic oscillator, with Grimme's free-rotor entropy for soft modes, at 1 mol/L. Each state is the lowest arrangement that was found for it, with no symmetry number or entropy of conformers, so values are for one bond. Changes of conformer and of hydrogen bonds, the moves of protons away from an intermediate's centre or within the reactants' and products' complexes, and a metal's uptake of water are all taken to be fast.", "barriers_and_rates": "The barrier is the largest rise in free energy along the path, from the separate reactants, their complex, or any intermediate that is reached before that rise's top. B3LYP-D4, with estimated thermal terms, judges which minima off the path are so reached. But where such a minimum seemed deep enough to raise the barrier, and its way in lay within about 30 kJ/mol of that top, ωB97M-V at 25 °C settles it for all methods. Every method's barrier is along the path that is lowest by ωB97M-V, which needn't be its own lowest. Rates are Eyring's, with no tunnelling or recrossing. The continuum is that of pure water at 25 °C at every temperature, which is a rough stand-in for a hot or concentrated bath, and its own entropy is counted in the energy. Bringing molecules together costs a gas's entropy here, so a barrier from the separate reactants probably grows too fast with temperature, by roughly 15 kJ/mol in 100 K, and these rates give no reliable activation energy."}, "known_errors": "These calculations missed their check against measurements, in every method. On 31 measured rates of molecules in water, ωB97M-V's barriers are 13 kJ/mol (17%) off on average, which is over a hundredfold in rate. It orders 49 of 53 clearly different pairs of molecules' rates rightly, but its differences are about as far off as the measured ones are large. Against 19 etch rates of Si, Ge and their compounds, each taken as one site's barrier, it's 27 kJ/mol (30%) off, and orders only 16 of 21 clear pairs rightly, so it doesn't predict selectivities. Its 22 activation energies are 30 kJ/mol (51%) too low on average. No molecule tested an oxidation, fluoride's attack on Si, or any bond of Si or Ge but Si–O, and nothing tested HfO₂, ZrO₂, a low-k film or any III–V compound but AlN. For Si–Si and Si–H bonds, ωB97M-V's barriers are 4 kJ/mol (5%) off on average against five etch rates of silicon, in baths with no oxidant. In our oxidations by peroxides, ωB97M-V is on average 14 kJ/mol (about 12% of the barrier) above CCSD(T) at 100 highest saddles whose O–O is over 1.7 Å, by up to 49, but on average level with it at 292 shorter ones. So a barrier with a long O–O is probably too high, and its choice between two mechanisms with unlike O–O lengths is unreliable. The products' complex is the lowest oxidised form that was found, which may lie further steps beyond the last saddle. In our own tests, three new searches in place of the one, with an earlier and less thorough way of following them up, moved 102 barriers by 4 kJ/mol (6%) on average, 13 of them by over 10, and by at most 26. Converging and vibrating the structures again in a triple-zeta basis on every atom moved 21 smaller cases' barriers by 1.2 kJ/mol (1.4%) on average, and by at most 4. The forces leave out the grid's response. Adding it, on a finer grid, moved 34 structures' free energies by 0.3 kJ/mol on average (0.4% of a typical barrier), and by at most 3.", "separate_reactants": {"about": "The zero of every level is the cluster alone at 1 mol/L, and the etchant together with its waters at 1 mol/L, each in the continuum. That leaves out the coming together of F⁻ and H₂O₂ from a dilute bath, whose free energy is −6 kJ/mol by ωB97M-V at 1 mol/L, from three waters round each. The etchant's waters are arranged as in a further search, for forms with fewer hydrogen bonds, whose softer vibrations lower the free energy. ", "cluster": {"centre": "Si2", "centre's_charge": 1.24, "centre's_neighbours": [{"atoms": "Si2–Si4", "group": "SiH₃, which leaves", "length_ang": 2.342, "bond_order": 0.96, "charge": 0.35}, {"atoms": "Si2–O1", "group": "OH", "length_ang": 1.658, "bond_order": 0.75, "charge": -0.92, "hydrogen_bonds_accepted": 0, "angle_from_the_leaving_atom": 106}, {"atoms": "Si2–O3", "group": "OH", "length_ang": 1.658, "bond_order": 0.75, "charge": -0.92, "hydrogen_bonds_accepted": 0, "angle_from_the_leaving_atom": 106}, {"atoms": "Si2–H6", "group": "H", "length_ang": 1.486, "bond_order": 0.87, "charge": -0.21, "angle_from_the_leaving_atom": 115}], "highest_filled_eV": -10.141, "lowest_empty_eV": 0.832}, "etchant_with_its_waters": {"molecules": "H₂O₂ + F⁻ + 3 H₂O", "highest_filled_eV": -10.671, "imaginary_modes_counted_as_real_per_cm": ["10i"]}}, "mechanism": "oxidation in several steps", "lowest_path_found": [{"point": "the reactants' complex", "molecules": "Si₂H₆O₂ + H₂O₂ + F⁻ + 3 H₂O", "free_energy_at_25_C_kJ_per_mol": {"ωB97M-V": 20.2, "PBE0-D3(BJ)": 9.8, "r²SCAN-D4": 5.5, "LC-ωPBE-D3(BJ)": 24.2, "CCSD(T)": 25.0, "ωB97M-V in C-PCM": 12.1}, "energy_without_thermal_terms_by_ωB97M-V_kJ_per_mol": -65.7, "centre": "Si2", "centre's_charge": 1.23, "centre's_neighbours": [{"atoms": "Si2–Si4", "group": "SiH₃, which leaves", "length_ang": 2.357, "bond_order": 0.92, "charge": 0.3}, {"atoms": "Si2–O1", "group": "OH", "length_ang": 1.652, "bond_order": 0.77, "charge": -0.92, "hydrogen_bonds_accepted": 1, "angle_from_the_leaving_atom": 110}, {"atoms": "Si2–O3", "group": "OH", "length_ang": 1.647, "bond_order": 0.77, "charge": -0.94, "hydrogen_bonds_accepted": 0, "angle_from_the_leaving_atom": 111}, {"atoms": "Si2–H12", "group": "H", "length_ang": 1.483, "bond_order": 0.89, "charge": -0.19, "angle_from_the_leaving_atom": 111}]}, {"point": "saddle 1", "what": "Between the two ends of its descents, Si2–O5 forms and H18 moves from O5 to F7.", "unstable_mode_per_cm": "42i", "that_mode_mostly_changes": ["Si2–O5"], "free_energy_at_25_C_kJ_per_mol": {"ωB97M-V": 71.1, "PBE0-D3(BJ)": 68.6, "r²SCAN-D4": 59.1, "LC-ωPBE-D3(BJ)": 78.6, "CCSD(T)": 76.7, "ωB97M-V in C-PCM": 59.2}, "energy_without_thermal_terms_by_ωB97M-V_kJ_per_mol": -8.6, "centre": "Si2", "centre's_charge": 1.22, "centre's_neighbours": [{"atoms": "Si2–Si4", "group": "SiH₃, which leaves", "length_ang": 2.351, "bond_order": 0.91, "charge": 0.29}, {"atoms": "Si2–O1", "group": "OH", "length_ang": 1.719, "bond_order": 0.62, "charge": -0.95, "hydrogen_bonds_accepted": 0, "angle_from_the_leaving_atom": 103}, {"atoms": "Si2–O3", "group": "OH", "length_ang": 1.684, "bond_order": 0.7, "charge": -0.89, "hydrogen_bonds_accepted": 1, "angle_from_the_leaving_atom": 115}, {"atoms": "Si2–O5", "group": "O(O)", "length_ang": 2.136, "bond_order": 0.29, "charge": -0.47, "hydrogen_bonds_accepted": 2, "angle_from_the_leaving_atom": 87}, {"atoms": "Si2–H12", "group": "H", "length_ang": 1.489, "bond_order": 0.84, "charge": -0.22, "angle_from_the_leaving_atom": 117}], "other_changing_bonds": [{"atoms": "O5–H18", "length_ang": 1.328, "bond_order": 0.32}, {"atoms": "F7–H18", "length_ang": 1.053, "bond_order": 0.5}]}, {"point": "intermediate 1", "what": "an adduct", "molecules": "Si₂H₇O₄⁻ + HF + 3 H₂O", "free_energy_at_25_C_kJ_per_mol": {"ωB97M-V": 66.8, "PBE0-D3(BJ)": 64.0, "r²SCAN-D4": 55.1, "LC-ωPBE-D3(BJ)": 73.7, "CCSD(T)": 71.1, "ωB97M-V in C-PCM": 51.3}, "energy_without_thermal_terms_by_ωB97M-V_kJ_per_mol": -12.2, "centre": "Si2", "centre's_charge": 1.24, "centre's_neighbours": [{"atoms": "Si2–Si4", "group": "SiH₃, which leaves", "length_ang": 2.364, "bond_order": 0.89, "charge": 0.26}, {"atoms": "Si2–O1", "group": "OH", "length_ang": 1.783, "bond_order": 0.53, "charge": -0.91, "hydrogen_bonds_accepted": 1, "angle_from_the_leaving_atom": 94}, {"atoms": "Si2–O3", "group": "OH", "length_ang": 1.685, "bond_order": 0.69, "charge": -0.89, "hydrogen_bonds_accepted": 1, "angle_from_the_leaving_atom": 117}, {"atoms": "Si2–O5", "group": "O(O)", "length_ang": 1.898, "bond_order": 0.44, "charge": -0.49, "hydrogen_bonds_accepted": 1, "angle_from_the_leaving_atom": 91}, {"atoms": "Si2–H12", "group": "H", "length_ang": 1.496, "bond_order": 0.83, "charge": -0.23, "angle_from_the_leaving_atom": 123}]}, {"point": "saddle 2", "what": "Between the two ends of its descents, Si4–O5 forms, Si2–Si4 breaks, O5–O6 breaks, H17 moves from F7 to O8 and H20 moves from O8 to O6.", "unstable_mode_per_cm": "346i", "that_mode_mostly_changes": ["O5–O6", "Si4–O5"], "free_energy_at_25_C_kJ_per_mol": {"ωB97M-V": 79.9, "PBE0-D3(BJ)": 64.1, "r²SCAN-D4": 35.8, "LC-ωPBE-D3(BJ)": 101.4, "CCSD(T)": 76.7, "ωB97M-V in C-PCM": 68.2}, "energy_without_thermal_terms_by_ωB97M-V_kJ_per_mol": 0.6, "centre": "Si2", "centre's_charge": 1.34, "centre's_neighbours": [{"atoms": "Si2–Si4", "group": "SiH₃, which leaves", "length_ang": 2.473, "bond_order": 0.68, "charge": 0.26}, {"atoms": "Si2–O1", "group": "OH", "length_ang": 1.753, "bond_order": 0.56, "charge": -0.88, "hydrogen_bonds_accepted": 2, "angle_from_the_leaving_atom": 167}, {"atoms": "Si2–O3", "group": "OH", "length_ang": 1.695, "bond_order": 0.66, "charge": -0.89, "hydrogen_bonds_accepted": 1, "angle_from_the_leaving_atom": 92}, {"atoms": "Si2–O5", "group": "O(O)", "length_ang": 1.713, "bond_order": 0.65, "charge": -0.58, "hydrogen_bonds_accepted": 0, "angle_from_the_leaving_atom": 74}, {"atoms": "Si2–H12", "group": "H", "length_ang": 1.501, "bond_order": 0.8, "charge": -0.24, "angle_from_the_leaving_atom": 92}], "other_changing_bonds": [{"atoms": "Si4–O5", "length_ang": 2.585, "bond_order": 0.14}, {"atoms": "O5–O6", "length_ang": 1.596, "bond_order": 0.83}, {"atoms": "F7–H17", "length_ang": 1.059, "bond_order": 0.49}, {"atoms": "O8–H17", "length_ang": 1.319, "bond_order": 0.33}]}, {"point": "the products' complex", "molecules": "Si₂H₆O₃ + F⁻ + 4 H₂O", "free_energy_at_25_C_kJ_per_mol": {"ωB97M-V": -525.5, "PBE0-D3(BJ)": -508.1, "r²SCAN-D4": -527.5, "LC-ωPBE-D3(BJ)": -509.6, "CCSD(T)": -528.9, "ωB97M-V in C-PCM": -536.5}, "energy_without_thermal_terms_by_ωB97M-V_kJ_per_mol": -616.5, "centre": "Si2", "centre's_charge": 1.68, "centre's_neighbours": [{"atoms": "Si2–Si4", "group": "SiH₃(O), which leaves", "length_ang": 3.164, "bond_order": 0, "charge": 1.04}, {"atoms": "Si2–O1", "group": "OH", "length_ang": 1.634, "bond_order": 0.79, "charge": -0.95, "hydrogen_bonds_accepted": 0}, {"atoms": "Si2–O3", "group": "OH", "length_ang": 1.635, "bond_order": 0.76, "charge": -0.94, "hydrogen_bonds_accepted": 1}, {"atoms": "Si2–O6", "group": "O(Si)", "length_ang": 1.637, "bond_order": 0.71, "charge": -1.02, "hydrogen_bonds_accepted": 0}, {"atoms": "Si2–H12", "group": "H", "length_ang": 1.472, "bond_order": 0.84, "charge": -0.22}]}], "barrier": {"at_25_C_kJ_per_mol": {"ωB97M-V": 79.9, "PBE0-D3(BJ)": 68.6, "r²SCAN-D4": 59.1, "LC-ωPBE-D3(BJ)": 101.4, "CCSD(T)": 76.7, "ωB97M-V in C-PCM": 68.2}, "range_over_the_methods_kJ_per_mol": 42.3, "that_range_as_percent_of_ωB97M-V's_barrier": 53, "by_ωB97M-V_it_runs": "from the separate reactants to saddle 2", "its_parts_by_ωB97M-V_kJ_per_mol": {"energy_in_a_vacuum": -83.0, "the_continuum": 83.7, "zero_point_energy": 9.5, "thermal_enthalpy": -10.1, "minus_T_times_entropy": 79.7}, "the_same_rise_by_the_structures'_B3LYP-D4_kJ_per_mol": 70.5}, "rates": [{"celsius": 25, "barrier_by_ωB97M-V_kJ_per_mol": 79.9, "log10_of_the_rate_per_second_with_1_mol_per_L_of_etchant_with_its_parts_together": {"ωB97M-V": -1.2, "PBE0-D3(BJ)": 0.8, "r²SCAN-D4": 2.4, "LC-ωPBE-D3(BJ)": -5.0, "CCSD(T)": -0.7, "ωB97M-V in C-PCM": 0.9}}, {"celsius": 80, "barrier_by_ωB97M-V_kJ_per_mol": 93.7, "log10_of_the_rate_per_second_with_1_mol_per_L_of_etchant_with_its_parts_together": {"ωB97M-V": -1.0, "PBE0-D3(BJ)": 0.8, "r²SCAN-D4": 2.2, "LC-ωPBE-D3(BJ)": -4.2, "CCSD(T)": -0.5, "ωB97M-V in C-PCM": 0.7}}], "net_reaction": {"about": "That bond's reaction with the neutral reagent, between separate molecules in the continuum with no explicit water, each at 1 mol/L but for water, which is pure. The path's own products may differ from these, as by taking up water. Against eight measured equilibria, ωB97M-V's net reactions are 28 kJ/mol (109%) too favourable for the four in which HF replaces a borate's OH, and 6 (47%) off on average for the rest.", "smiles": "OO + O[SiH](O)[SiH3] >> O + O[SiH](O)O[SiH3]", "free_energy_at_25_C_kJ_per_mol": {"ωB97M-V": -549.2, "PBE0-D3(BJ)": -523.3, "r²SCAN-D4": -539.3, "LC-ωPBE-D3(BJ)": -536.9, "CCSD(T)": -559.4, "ωB97M-V in C-PCM": -551.4}, "energy_without_thermal_terms_by_ωB97M-V_kJ_per_mol": -567.7}, "other_saddles_or_held_points": {"about": "These are the structures' own B3LYP-D4 energies, with no thermal terms, above the reactants' complex. None is on the paths above.", "list": [{"between": ["the reactants' complex", "the products' complex"], "is_a_saddle": true, "energy_kJ_per_mol": 103.2, "changing_bonds_ang": ["Si–Si 2.47", "Si–O 1.90", "Si–O 2.60", "O–O 1.71", "O–H 1.04", "O–H 1.51"]}]}, "starts_in_the_search": 7855, "series": ["Si–SiH₃, with H or OH on the centre, in which what changes is the number of OH groups on the centre", "SiH(OH)₂–SiH₃ with each etchant"], "structures_ang": {"the separate cluster": ["O -0.580 -1.739 -0.447", "Si -0.658 -0.163 0.062", "O -0.784 -0.036 1.710", "Si 1.394 0.815 -0.506", "H -1.400 -2.255 -0.507", "H -1.851 0.473 -0.554", "H -1.647 -0.178 2.130", "H 1.439 2.221 -0.027", "H 2.509 0.057 0.121", "H 1.578 0.806 -1.981"], "the reactants' complex": ["O 0.149 -1.630 0.298", "Si 1.681 -1.012 0.282", "O 1.786 0.418 1.091", "Si 2.458 -0.793 -1.933", "O -2.222 0.950 1.732", "O -3.136 0.449 0.733", "F -1.616 -0.511 -1.093", "O -0.062 2.257 0.531", "O -1.278 -1.386 2.637", "O -0.790 1.744 -2.085", "H -0.555 -1.196 -0.295", "H 2.522 -1.966 1.044", "H 1.132 1.141 0.858", "H 1.708 0.249 -2.685", "H 2.329 -2.076 -2.677", "H 3.896 -0.406 -1.938", "H -1.096 0.844 -1.784", "H -2.529 0.096 0.009", "H -0.261 2.174 -0.433", "H -0.841 1.842 0.969", "H -0.660 -1.309 3.380", "H -0.712 -1.568 1.847", "H -0.023 1.573 -2.652", "H -1.882 0.114 2.164"], "saddle 1": ["O 2.109 -1.785 -1.503", "Si 1.000 -0.552 -1.052", "O -0.105 -1.647 -0.408", "Si 0.401 0.388 -3.122", "O -0.271 0.915 -0.159", "O -1.682 0.599 -0.302", "F -0.075 3.237 -0.643", "O -2.503 0.789 2.296", "O 0.195 0.444 2.559", "O 0.470 -2.336 2.217", "H 3.012 -1.470 -1.654", "H 1.915 0.244 -0.188", "H -0.969 -1.218 -0.251", "H 1.148 1.661 -3.340", "H -1.048 0.712 -3.231", "H 0.738 -0.503 -4.270", "H -2.029 0.716 0.624", "H -0.159 2.207 -0.441", "H -2.757 1.681 2.575", "H -1.567 0.678 2.601", "H 0.348 -0.528 2.566", "H 0.152 0.664 1.599", "H 0.305 -2.211 1.253", "H 1.372 -2.685 2.274"], "intermediate 1": ["O 1.998 0.076 -0.511", "Si 0.630 0.838 0.342", "O -0.028 -0.652 0.777", "Si -0.232 1.855 -1.610", "O -0.680 1.712 1.400", "O -2.055 1.585 0.957", "F -0.676 1.707 3.808", "O 0.675 -3.063 -0.387", "O -2.358 -0.913 2.039", "O 1.652 -1.645 -2.527", "H 2.700 0.706 -0.730", "H 1.514 1.563 1.306", "H 0.336 -1.470 0.365", "H -1.055 3.083 -1.418", "H -1.073 0.893 -2.386", "H 0.875 2.243 -2.537", "H -2.329 0.712 1.341", "H -0.676 1.696 2.785", "H 1.429 -3.508 0.029", "H 1.031 -2.697 -1.233", "H -2.936 -1.502 1.532", "H -1.470 -0.969 1.594", "H 0.938 -1.316 -3.094", "H 1.790 -0.934 -1.841"], "saddle 2": ["O 0.689 1.497 -1.210", "Si 0.979 -0.232 -1.246", "O 1.646 -0.332 0.310", "Si 0.857 -2.692 -1.460", "O -0.685 -0.618 -1.377", "O -1.743 0.576 -1.342", "F -1.761 2.397 2.306", "O -2.220 0.295 1.292", "O 0.695 3.002 1.128", "O -0.199 -1.293 2.121", "H 1.136 1.990 -1.912", "H 1.979 -0.138 -2.361", "H 1.927 0.517 0.688", "H 0.362 -3.163 -2.791", "H 0.073 -3.459 -0.442", "H 2.251 -3.244 -1.363", "H -1.974 1.461 1.858", "H -1.095 1.320 -1.372", "H 0.675 2.479 0.295", "H -2.092 0.401 0.308", "H -1.509 -0.336 1.591", "H -0.162 2.813 1.558", "H 0.516 -1.009 1.501", "H -0.345 -2.230 1.920"], "the products' complex": ["O -1.417 -0.496 -2.059", "Si -2.126 -0.530 -0.587", "O -1.612 0.702 0.358", "Si -0.719 -3.080 0.650", "O 2.287 -0.498 -0.229", "O -1.801 -1.924 0.208", "F -0.414 2.682 -0.613", "O 1.287 3.021 1.320", "O 0.741 0.348 1.875", "O 0.835 0.927 -2.128", "H -0.544 -0.010 -2.151", "H -3.585 -0.502 -0.781", "H -1.184 1.531 -0.054", "H -1.375 -4.404 0.541", "H -0.293 -2.852 2.051", "H 0.470 -3.042 -0.237", "H 1.741 -0.274 0.568", "H 2.164 3.144 0.927", "H 2.146 -1.446 -0.372", "H 0.660 2.952 0.544", "H 1.024 1.291 1.806", "H -0.143 0.357 1.448", "H 1.409 0.434 -1.494", "H 0.447 1.667 -1.591"]}, "run_times": ["search by a learned potential (OrbMol-v2) plus a model of solvation (24 atoms): 523 s on 32 vCPUs (AMD EPYC).", "convergence of saddles, with the descents to their ends, by B3LYP-D4 in C-PCM water, in PySCF, 3 runs (24 atoms): 719 to 1,126 s each on 8 vCPUs (AMD EPYC, Intel Xeon).", "relaxation of the lowest candidates by B3LYP-D4 in C-PCM water, in PySCF, 3 runs (24 atoms): 310 to 475 s each on 8 vCPUs (AMD EPYC).", "vibrations by B3LYP-D4 in C-PCM water, in PySCF, 5 runs (24 atoms): 462 to 739 s each on 16 vCPUs (AMD EPYC, Intel Xeon).", "def2-TZVPD single points in PySCF, in four functionals in SMD water, and in ωB97M-V also in C-PCM and a vacuum, 12 runs (3 to 24 atoms): 18 to 1,079 s each on 4 vCPUs (AMD EPYC, Intel Xeon).", "search by a learned potential (OrbMol-v2) plus a model of solvation, 3 runs (3 to 10 atoms): 10 to 215 s each on 4 vCPUs (AMD EPYC).", "relaxation of the lowest candidates by B3LYP-D4 in C-PCM water, in PySCF, 5 runs (3 to 14 atoms): 17 to 152 s each on 4 vCPUs (AMD EPYC).", "vibrations by B3LYP-D4 in C-PCM water, in PySCF, 5 runs (3 to 14 atoms): 7 to 247 s each on 4 vCPUs (AMD EPYC).", "search by a learned potential (OrbMol-v2) plus a model of solvation, 2 runs (11 to 14 atoms): 52 to 355 s each on 16 vCPUs (AMD EPYC)."]}